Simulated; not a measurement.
{"formula": "BN", "space_group": "P6_3/mmc", "property": "point defect", "of": {"defect": "interstitial F"}, "method": {"name": "HSE06 supercell at one k-point, with the atoms relaxed from where r²SCAN+rVV10 left them after a search in PBEsol, and corrected for its size, with r²SCAN+rVV10's changes of energy in a larger supercell of 200 atoms", "program": "VASP 6.6.1, with our DFT code for the band gap and the permittivities, and pydefect 0.10.1 for the correction", "known_error": "This sort of defect wasn't checked systematically, but donors' levels deeper than 0.1 eV were 0.3 eV from measured ones on average, and anion vacancies' 0.5 eV; it binds localised holes less deeply than our study in r²SCAN, by up to 2 eV in the widest gaps; those tests had no larger supercell and no relaxation in the hybrid. This method failed a later check on impurities of many sorts, though it would have passed without the cases in Ge. It missed 11 of 52 measured levels, and we allowed at most a fifth. With each missed one put at a band edge, it was off by 17% of the gap on average, and a guess of mid-gap by 24%. That leaves out 54 more, which it hadn't settled or hadn't been run for. Of the 33 in hosts other than Ge it missed 2, and was off by 9%, against that guess's 24%."}, "notes": ["Charges from +3 to −1 were calculated, in a supercell of 96 atoms whose images lie 9.9 Å apart. There, at one mean-value k-point, away from Γ, VASP relaxed 15 defect structures with PBEsol, and then, with r²SCAN+rVV10, the best at each charge that the defect held. A relaxation stops, often at its first step in the second functional, once it is predicted to gain under 4 meV more in the first or 8 meV in the second, and that gain is counted. One that runs out of steps may have up to 50 meV left. The size correction (after Kumagai and Oba) uses a static permittivity of 3.2 to 6.3 by axis.", "Each charge's spin was chosen at a k-point that splits degenerate levels, and in PBEsol unless another came close there, so a higher one may be the true one. Only its likeliest places were calculated, so a lower one may have been missed. Only the nearest neighbours are listed, so longer bonds may be left out.", "The remaining notes are on the crystal's structure and ground state.", "The gap in r²SCAN+rVV10 is typically 20 to 30% too narrow, by our tests."], "caution": "Some of these results are doubtful; see the notes after them.", "values": {"host_band_gap_eV": 5.52, "stable_charges": [0, -1], "further_charges_may_be_stable": true, "transition_levels": [{"charges": "0/-1", "above_valence_band_eV": 0.9, "below_conduction_band_eV": 4.62}], "capture_of_a_carrier": {"charge_before": 0, "captures": "electron", "zero_phonon_line_eV": 4.62, "relaxation_energy_eV": 0.94, "mean_phonon_energy_meV": 117, "huang_rhys_factor": null, "classical_barrier_to_nonradiative_capture_eV": 3.61, "emission_peak_if_radiative_eV": 3.68, "emission_width_at_300_K_eV": 0.79}}, "structure": {"cell": {"a": 2.501, "c": 6.526}, "sites": [["B", "2c", "1/3", "2/3", 0.25], ["N", "2d", "1/3", "2/3", 0.75]], "relaxed_in": "r²SCAN+rVV10", "starting_structure": "a measured one from the Crystallography Open Database"}, "ground_state": {"method": "r²SCAN+rVV10", "program": "our DFT code", "energy_above_hull_meV_per_atom": 0, "magnetic_order": "none"}, "notes_on_the_results": {"notes": ["VASP then relaxed the perfect cell and five of the defect's structures in HSE06, on the same lattice but without dispersion forces. The perfect cell's atoms hardly moved. The valence-band top is the perfect cell's highest level, moved by r²SCAN's step from its k-point to the true top, and the gap of 5.5 eV is HSE06's by our DFT code.", "With r²SCAN+rVV10, VASP also relaxed the states that are stable or nearly so in a larger supercell, of 200 atoms whose images lie 12.5 Å apart, and corrected them likewise. That changed their energies by −0.04 eV at 0 and −0.02 eV at −1. HSE06 wasn't run in that cell, and its energies at those charges are given the same changes.", "As the Fermi level rises through the gap, the defect's charge goes from 0 to −1. (0/−1) lies 0.90 eV above the valence-band top and 4.62 eV below the conduction-band bottom. No positive state was found to be stable in the gap (but no starting structure put a second hole into the first one's distortion).", "Counting from the valence-band top, the study from r²SCAN+rVV10's energies, in the same gap, has (0/−1) at 1.44 eV. That study's energy at a charge of 0 isn't plain r²SCAN's, whose self-interaction tends to spread a carrier. The trapped hole's energy is taken from its orbital, as calculated in the same structure without that carrier.", "At a charge of −1, it has 1 B at 1.45 Å. At a charge of 0, with one unpaired electron and 49% of the atoms' spin on one N, it has 1 B at 1.50 Å.", "The defect's own relaxation in HSE06 gained 0.03 eV at 0 and 0.01 eV at −1. With self-interaction taken out, the study in r²SCAN traps a hole 1.44 eV from the valence-band top, at a charge of 0. Methods can differ by half an eV or more on such a carrier, even on one structure.", "At a charge of 0 the defect can capture an electron from the conduction-band bottom, which frees 4.62 eV. The atoms then move, by 2.7 amu^½ Å in mass-weighted distance, and give 0.94 eV to phonons, so the emission peaks at 3.68 eV. Of that relaxation, 0.14 eV is the correction for the cell's size, mostly for the ions' polarisation beyond it. The motion and its forces are only those within the cell. By the forces that set off that motion, the phonons' mean energy is 117 meV, and so the Huang–Rhys factor is 8.0. That makes the band 0.78 eV wide at half its height in the cold, and 0.79 eV at 300 K. The two states' parabolas cross 3.6 eV up, which is the classical barrier to capture without light. Any error in HSE06's gap passes into these energies. Stiff modes rule the phonons' mean energy, and far softer ones the atoms' motion, so that Huang–Rhys factor can't be trusted. In our one test, HSE06 put the emission of C in GaN 0.6 eV too low.", "These further numbers aren't settled. States at a charge of +3 and +1 aren't counted, since a carrier is held only weakly or loosely, and a distortion that wasn't calculated might trap it. If they are counted, then by HSE06's own states, at +3, +1, 0 and −1, the uncounted state at a charge of +1 misses being stable by 0.26 eV, and the uncounted state at a charge of +3 misses being stable by 2.23 eV. The energy of so spread a hole depends on the cell. At its one k-point, the perfect crystal's highest filled level lies 0.04 eV below the valence-band top, and the hole gains up to 0.15 eV by exchange with itself.", "HSE06 often makes so wide a gap too narrow, by a few tenths of an eV or, in the widest, by over 2 eV, so levels may lie further from one edge or both than is given, and one just inside the true gap may be missed.", "The functionals r²SCAN+rVV10, HSE06 and DD-RSH-CAM agree that this defect can turn negative (an acceptor level), and that it is stable at a charge of 0 and −1. A level counts here however deep it is, and needn't dope the crystal. Further charges may be stable in each. The one level that can be compared is (0/−1): r²SCAN+rVV10, HSE06 and DD-RSH-CAM put it 26%, 16% and 23% of the way up their gaps, and differ by 10% of the gap. These results aren't independent: each hybrid starts from r²SCAN+rVV10's structures and spins and tries no other charge, and r²SCAN+rVV10 takes HSE06's band edges.", "Across a series of dopants between the atoms in this crystal, r²SCAN+rVV10, HSE06 and DD-RSH-CAM agree on the trend of the levels that all three give as values. Among 7 dopants, 41 pairs of those levels have the same charges and lie at least 5% of the gap apart in some functional, and all three put 41 of these pairs in the same order. That leaves out any level that one of them doesn't settle, on which they may agree less. On whether a dopant can turn positive, negative, both or neither anywhere in the gap, they agree for 7 of the 7 whose stable charges all three give."]}, "run_times": {"this_property": ["Our DFT code, r²SCAN single point, 2 runs (4 atoms): 3 s (324 k-points) and 7 s (1,350 k-points) on 4 vCPUs.", "Our DFT code, r²SCAN single point with band energies, 4 runs (4 atoms): from 2 s (720 k-points, bands at 4 k-points) to 4 s (324 k-points, bands at 140 k-points) on 4 vCPUs, summing to 12 s.", "Our DFT code, HSE06 single point with band energies (4 atoms, 192 k-points, bands at 6 k-points): 12 s on 16 vCPUs (AMD EPYC).", "Our DFT code, r²SCAN DFPT Γ-point phonons, permittivity and Born charges with their ground state (4 atoms, 324 k-points, further k-points of its own for the field's response): 8 s on 4 vCPUs (Intel Xeon 6975P-C).", "pydefect, finite-size charge corrections, 28 runs: 2 to 5 s each on 4 vCPUs (AMD EPYC), summing to 73 s.", "Its runs, timed or not, include those on the perfect crystal, and the semilocal search for the defect's structures."]}}